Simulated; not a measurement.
{"formula": "C7H11N3O3", "space_group": "P-1", "property": "orbital make-up of the electronic states", "method": {"name": "r²SCAN+rVV10, with Löwdin's projections of the states", "program": "our DFT code", "known_error": "In our tests on 61 crystals, our DFT code and VASP agreed within 0.05 eV on a centre and 1 point on a share nine times in ten, but another choice of orbitals often changes a share by 10 to 60% of itself, and typically moves a centre by 0.1 eV, or by 0.3 for an early metal's d and 0.7 for a metal's p."}, "notes": ["Our DFT code projects the states on free atoms' orbitals, made orthogonal by Löwdin's method, and our own script averages over energy, so counts and shares are approximate.", "A shell's centre is the mean energy of the middle 80% of its filled states, over all its element's atoms, and its marks are the means around their 10% and 90% points. Its count includes its share of the bonds, so a formally empty shell has one too.", "Energies are from the valence-band top, and states are counted down to −12 eV. A shell may have gaps between its marks, so its centre is a mean and needn't be a level. Weight in a distant band can pull a mark far out, and the centre too.", "The shares of the highest filled and the lowest empty state are means over any states that are degenerate with them. Those within 0.3 eV can differ, since a flatter band nearby can outweigh that state.", "The rest of the states lies in shells that aren't named, such as most elements' outer s, or in no orbital, as between the atoms.", "The remaining notes are on the crystal's structure and ground state.", "In a crystal of molecules, the gap in r²SCAN+rVV10 was typically 35 to 45% narrower than by G₀W₀ in our tests."], "caution": "Some of these results are doubtful; see the notes after them.", "structure": {"cell": {"a": 6.329, "b": 6.484, "c": 11.215, "alpha": 83.12, "beta": 78.59, "gamma": 67.88}, "sites": [["C", "2i", 0.0268, 0.2519, 0.1311], ["C", "2i", 0.1786, 0.0133, 0.6307], ["C", "2i", 0.2288, 0.7109, 0.8199], ["C", "2i", 0.2523, 0.7992, 0.6898], ["C", "2i", 0.2615, 0.9811, 0.5037], ["C", "2i", 0.3223, 0.8278, 0.8966], ["C", "2i", 0.3699, 0.4603, 0.8271], ["H", "2i", 0.0426, 0.3058, 0.0348], ["H", "2i", 0.0855, 0.351, 0.1796], ["H", "2i", 0.137, 0.0771, 0.1396], ["H", "2i", 0.1508, 0.2785, 0.4445], ["H", "2i", 0.2275, 1.0068, 0.8957], ["H", "2i", 0.3099, 0.3662, 0.7758], ["H", "2i", 0.3029, 0.7616, 0.9907], ["H", "2i", 0.3492, 0.3998, 0.9221], ["H", "2i", 0.4479, 0.4952, 0.6046], ["H", "2i", 0.4458, 0.5758, 0.2048], ["H", "2i", 0.5053, 0.7962, 0.8631], ["O", "2i", 0.0178, 0.3855, 0.6039], ["O", "2i", 0.0408, 0.7621, 0.2139], ["O", "2i", 0.2358, 0.1309, 0.4115], ["N", "2i", 0.0452, 0.2198, 0.6777], ["N", "2i", 0.3656, 0.665, 0.5992], ["N", "2i", 0.3746, 0.7675, 0.485]], "relaxed_in": "r²SCAN+rVV10", "starting_structure": "a measured one from the Crystallography Open Database"}, "values": {"filled_shells": {"C 2p": {"electrons_per_atom": 2.8, "centre_eV": -4.38, "lower_mark_eV": -9.1, "upper_mark_eV": -1.4}, "H 1s": {"electrons_per_atom": 0.7, "centre_eV": -5.39, "lower_mark_eV": -11.6, "upper_mark_eV": -2.3}, "O 2p": {"electrons_per_atom": 4.5, "centre_eV": -3.88, "lower_mark_eV": -8.8, "upper_mark_eV": -0.9}, "N 2p": {"electrons_per_atom": 2.8, "centre_eV": -5.27, "lower_mark_eV": -8.9, "upper_mark_eV": -0.6}}, "shares_within_0.3_eV_of_the_valence_band_top_percent": {"N 2p": 46, "C 2p": 30, "O 2p": 22, "the rest": 1}, "shares_within_0.3_eV_of_the_conduction_band_bottom_percent": {"O 2p": 43, "N 2p": 36, "C 2p": 18, "H 1s": 1, "the rest": 3}, "shares_of_the_highest_filled_state_percent": {"N 2p": 48, "C 2p": 31, "O 2p": 19, "the rest": 1}, "shares_of_the_lowest_empty_state_percent": {"O 2p": 43, "N 2p": 35, "C 2p": 18, "H 1s": 1, "the rest": 4}}, "ground_state": {"method": "r²SCAN+rVV10", "program": "our DFT code", "energy_above_hull_meV_per_atom": 325, "magnetic_order": "none"}, "notes_on_the_results": {"notes": ["What a shell has below the lowest energy that is counted, as in the 2s bands of N, O and F, is left out, so its count can be short. That limit may run through a band here, so the marks and centres of H 1s may depend on it.", "The remaining notes are on the crystal's structure and ground state.", "Its volume ends 5% smaller than in the measured structure from which it began. The calculation leaves out thermal and zero-point expansion."]}, "run_times": {"this_property": ["Our DFT code, r²SCAN+rVV10 single point with density of states (48 atoms, 75 k-points, 500-point k-mesh for the density of states): 3.3 min on 16 vCPUs (Intel Xeon)."]}}